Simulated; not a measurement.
{"material": "amorphous SiO₂/largely crystalline HfO₂ with an oxide layer of 75% Ta and 25% Pm", "family": "dipole layers between amorphous silica and largely crystalline hafnia", "design": {"dopant": "Pm", "codopant": "Ta", "share": 75}, "added_cations_1e14_per_cm2": {"Pm": 1.81, "Ta": 5.44}, "method": "Learned potentials made this structure. NEP89 quenched the two films, and PET-MAD relaxed them, and then, with every mass set to 25 u, melted the middle of the stack at 5000 K, held it at 3200 K for 4.5 ps, cooled it to 1400 K in 9 ps and then to 100 K, and relaxed it. r²SCAN in our DFT code at 500 eV (PAW, Γ point, dipole correction) then relaxed it for up to 12 steps, towards 0.12 eV/Å. Atoms tagged 0 stayed where the potentials put them, and those tagged 2 moved as one body. The undoped stacks' and crystalline oxides' values were calculated beforehand in our DFT code, with the same PAW files. A threshold shift is the vacuum step of a blank, which is the same stack with a layer of HfO₂, less this stack's. The learned potential is poor for open 4f shells, so it melted La in place of Pm, and only the DFT relaxation tells the two apart. There Pm is trivalent, with its 4f electrons held in the core, so their levels are left out of the gap.", "check_against_measurements": "This method missed its check: for six elements, differences between mean shifts were 0.32 V off, where 0.25 was allowed and predicting no change gives 0.44. That supports a large change's direction, and not its size. The other quantities are unchecked. No measured shift was compared for Pm.", "limits": "There is no silicon channel, gate metal or fixed charge, and the layer was put at the interface by hand. The potentials have no explicit long-range electrostatics. PET-MAD's energies favour large dipoles more than r²SCAN's do, so it probably exaggerates differences between layers. The slab's free faces can set its gap. The melt's height is fixed by an assumed volume for each oxide, which the added thickness mostly repeats.", "note": "This is one small glass. Its step scatters from glass to glass by 0.6 to 1.2 V, depending on the layer, so only the mean of many is a prediction. A state's shares are as our DFT code divides it among the atoms, and another division would give other shares.", "caution": "Some of these results are doubtful; see the notes after them.", "zero_of_the_shifts": "The blank only adds HfO₂ to HfO₂, which should shift nothing, yet its vacuum step lies 0.26 ± 0.05 V from that of the stack with no layer, for an unknown cause. So the zero of these shifts is unsure by about that much, and those from the blank were mostly more negative than the measured ones. This layer's mean shift is negative from the blank and positive from the stack with no layer, so the calculation doesn't show which way it moves a threshold.", "threshold_shift_of_all_cells_V": {"mean": -0.23, "standard_error": 0.068, "cells": 128, "mean_from_the_stack_with_no_layer": 0.035}, "r2SCAN": {"vacuum_step_hafnia_less_silica_eV": -3.141, "slab_gap_eV": 2.814, "highest_filled_state_shares": {"O": 0.96, "Si": 0.03, "Hf": 0.0, "Pm": 0.0, "Ta": 0.0}, "lowest_empty_state_shares": {"O": 0.39, "Si": 0.0, "Hf": 0.58, "Pm": 0.0, "Ta": 0.03}, "threshold_shift_V": 1.622, "largest_force_left_eV_per_angstrom": 0.068, "dopants": {"Pm": {"effective_coordination_number": 5.09, "oxygen_bond_angstrom": 2.345, "share_of_its_oxygens_on_Si": 0.27, "share_of_its_oxygens_on_Hf": 0.45}, "Ta": {"effective_coordination_number": 5.14, "oxygen_bond_angstrom": 1.944, "share_of_its_oxygens_on_Si": 0.12, "share_of_its_oxygens_on_Hf": 0.6}}, "Si_O_Si_bridges": 43, "oxygens_on_one_Si": 10, "O_O_bonds": 0}, "structure_from_the_learned_potentials": {"cell_angstrom": [10.5, 10.5, 30.0], "elements": "O Si O Si O O O Si O O Si Si O O Si Si O Si O Si O O O O O O Si O O Si Si O Si O O O O O O O O O Si O Si Si Si Si O O O O O O O O Si Si O O O O Si Si O O Si O O O O Si O O Hf O Hf O O O O O O O Hf Hf O Hf O O O O O O O O O O O Hf O Hf O O O Hf Hf O Hf O Hf O O O O Hf O O O O O Hf Hf Hf O Hf O Hf O O O O O Hf Hf O Hf Hf Hf O Hf O Hf O O O Pm O O O Ta O O Ta O Ta O Ta Ta O O O O O O Pm Ta O O O", "tags": "10011010111001110001011000111001110010000001100101111000100010110011111012112111111111122212211122222221211122212221212122211111222121122221112211111111111111111111111111", "positions_angstrom": [[5.14, 9.163, 13.138], [8.084, 5.656, 6.794], [2.458, 1.23, 7.99], [0.846, 1.413, 12.465], [4.158, 6.153, 10.12], [4.621, 7.228, 5.699], [2.369, 3.121, 10.04], [8.967, 0.831, 7.378], [2.01, 7.141, 13.607], [6.078, 7.695, 10.344], [2.817, 3.461, 11.558], [7.81, 8.662, 6.996], [7.625, 8.585, 8.629], [8.475, 6.444, 11.026], [1.546, 6.281, 12.334], [6.544, 9.102, 9.72], [8.011, 5.58, 8.422], [2.859, 3.557, 5.961], [8.404, 7.239, 6.467], [6.089, 7.792, 13.242], [5.014, 1.647, 7.437], [5.664, 7.444, 14.804], [10.05, 2.308, 12.71], [6.356, 9.006, 6.364], [0.539, 3.223, 8.159], [4.599, 8.04, 8.162], [5.884, 3.262, 11.054], [9.524, 4.408, 10.53], [6.309, 4.798, 10.652], [5.016, 5.669, 6.113], [3.93, 6.607, 8.589], [7.041, 9.996, 10.969], [1.231, 7.38, 9.443], [2.366, 4.905, 12.094], [9.648, 1.973, 6.43], [4.716, 5.544, 7.691], [0.831, 0.605, 11.021], [10.43, 6.488, 9.146], [6.643, 5.344, 6.029], [5.637, 10.237, 8.952], [2.336, 6.854, 8.346], [2.965, 3.714, 7.572], [6.07, 1.26, 8.584], [6.808, 2.526, 12.122], [5.599, 6.241, 10.874], [10.417, 3.417, 6.64], [4.815, 8.59, 6.633], [0.572, 0.599, 15.402], [9.85, 0.458, 8.673], [9.462, 9.441, 11.096], [8.266, 0.342, 13.219], [2.183, 2.311, 12.48], [1.669, 7.165, 10.977], [3.967, 4.629, 5.366], [7.546, 1.38, 7.936], [0.984, 8.976, 9.238], [8.156, 9.678, 12.112], [3.644, 0.997, 6.848], [3.87, 9.921, 6.418], [9.304, 4.615, 6.409], [4.406, 3.365, 11.679], [1.226, 3.705, 5.657], [9.078, 5.742, 9.651], [9.185, 5.225, 11.963], [8.76, 9.914, 6.59], [3.258, 1.998, 5.601], [10.5, 10.121, 9.984], [7.598, 8.306, 12.916], [5.89, 2.354, 9.728], [3.068, 3.188, 15.979], [1.088, 0.518, 13.872], [2.073, 2.758, 8.525], [6.391, 9.851, 15.881], [3.256, 8.977, 22.812], [8.2, 2.46, 13.463], [8.565, 8.279, 21.029], [1.504, 7.863, 23.098], [10.16, 3.55, 19.376], [8.374, 4.652, 17.354], [6.52, 3.648, 19.357], [0.14, 10.184, 20.117], [8.556, 4.883, 21.184], [4.534, 5.221, 20.66], [1.002, 8.713, 18.136], [3.715, 0.241, 20.734], [3.399, 7.069, 20.12], [7.409, 10.382, 19.052], [10.255, 10.45, 24.2], [8.503, 4.047, 24.626], [5.002, 4.047, 24.634], [1.3, 7.162, 20.833], [8.506, 1.241, 24.575], [1.506, 9.301, 24.624], [5.627, 10.406, 20.551], [7.398, 2.778, 15.365], [2.49, 5.338, 19.122], [10.254, 8.977, 22.811], [8.503, 9.299, 24.626], [5.004, 6.49, 24.577], [3.256, 5.197, 24.202], [10.251, 1.2, 22.616], [3.256, 10.446, 24.203], [1.501, 6.491, 24.569], [5.439, 1.88, 17.397], [1.5, 1.243, 24.573], [10.452, 1.775, 20.378], [10.406, 5.13, 20.729], [1.396, 3.525, 21.103], [6.754, 10.448, 24.203], [3.257, 3.727, 22.812], [8.502, 2.612, 23.1], [0.137, 1.303, 18.344], [6.75, 3.728, 22.813], [3.256, 1.2, 22.62], [5.005, 9.298, 24.63], [3.297, 3.681, 20.306], [6.749, 6.451, 22.621], [2.751, 9.162, 20.03], [6.752, 8.979, 22.81], [2.022, 1.293, 20.225], [10.254, 6.449, 22.616], [8.503, 7.863, 23.1], [6.753, 5.196, 24.204], [10.276, 8.244, 19.828], [5.065, 7.89, 20.987], [9.764, 3.071, 17.439], [8.484, 2.009, 20.92], [6.87, 8.688, 20.067], [1.507, 4.049, 24.626], [3.255, 6.45, 22.619], [5.008, 1.241, 24.579], [5.212, 4.95, 16.849], [8.505, 6.488, 24.57], [6.666, 3.468, 17.049], [6.657, 5.19, 20.644], [10.255, 3.725, 22.811], [5.004, 7.86, 23.102], [1.506, 2.611, 23.099], [10.255, 5.197, 24.2], [3.735, 8.518, 16.044], [6.804, 1.629, 19.902], [2.98, 6.114, 16.33], [5.003, 2.61, 23.103], [6.753, 1.202, 22.619], [7.023, 6.682, 19.483], [4.382, 7.315, 18.369], [8.319, 10.413, 16.885], [3.498, 0.396, 18.42], [0.002, 5.876, 12.642], [5.55, 6.492, 12.472], [2.539, 4.562, 17.254], [0.756, 4.399, 16.941], [9.895, 6.275, 19.158], [3.681, 1.624, 16.844], [9.658, 6.926, 16.284], [8.534, 6.618, 17.643], [8.725, 8.429, 18.424], [4.949, 6.836, 16.63], [1.585, 10.426, 18.608], [1.821, 0.566, 16.581], [10.076, 1.837, 15.79], [4.755, 2.316, 20.877], [3.202, 3.03, 18.411], [6.817, 7.104, 16.987], [4.085, 0.761, 15.188], [1.249, 7.764, 15.563], [4.865, 9.565, 14.97], [8.378, 4.461, 13.093], [8.029, 2.1, 17.992], [10.295, 9.725, 15.734]]}, "structure_after_r2SCAN": {"cell_angstrom": [10.5, 10.5, 30.0], "elements": "O Si O Si O O O Si O O Si Si O O Si Si O Si O Si O O O O O O Si O O Si Si O Si O O O O O O O O O Si O Si Si Si Si O O O O O O O O Si Si O O O O Si Si O O Si O O O O Si O O Hf O Hf O O O O O O O Hf Hf O Hf O O O O O O O O O O O Hf O Hf O O O Hf Hf O Hf O Hf O O O O Hf O O O O O Hf Hf Hf O Hf O Hf O O O O O Hf Hf O Hf Hf Hf O Hf O Hf O O O Pm O O O Ta O O Ta O Ta O Ta Ta O O O O O O Pm Ta O O O", "tags": "10011010111001110001011000111001110010000001100101111000100010110011111012112111111111122212211122222221211122212221212122211111222121122221112211111111111111111111111111", "positions_angstrom": [[5.252, 9.068, 12.909], [8.084, 5.656, 6.794], [2.458, 1.23, 7.99], [1.0, 1.392, 12.315], [4.194, 6.145, 10.112], [4.621, 7.228, 5.699], [2.417, 3.142, 10.026], [8.967, 0.831, 7.378], [2.194, 7.175, 13.493], [6.097, 7.725, 10.377], [2.906, 3.487, 11.525], [7.81, 8.662, 6.996], [7.625, 8.585, 8.629], [8.506, 6.437, 11.023], [1.637, 6.307, 12.272], [6.56, 9.122, 9.712], [8.011, 5.58, 8.422], [2.859, 3.557, 5.961], [8.404, 7.239, 6.467], [6.224, 7.728, 13.045], [5.014, 1.647, 7.437], [5.757, 7.402, 14.608], [10.187, 2.256, 12.571], [6.356, 9.006, 6.364], [0.539, 3.223, 8.159], [4.599, 8.04, 8.162], [5.947, 3.29, 10.998], [9.579, 4.415, 10.524], [6.392, 4.785, 10.496], [5.016, 5.669, 6.113], [3.93, 6.607, 8.589], [7.134, 10.009, 10.936], [1.23, 7.387, 9.415], [2.403, 4.902, 12.074], [9.648, 1.973, 6.43], [4.716, 5.544, 7.691], [0.974, 0.629, 10.87], [10.43, 6.488, 9.146], [6.643, 5.344, 6.029], [5.637, 10.237, 8.952], [2.336, 6.854, 8.346], [2.965, 3.714, 7.572], [6.07, 1.26, 8.584], [6.905, 2.578, 12.054], [5.669, 6.208, 10.782], [10.417, 3.417, 6.64], [4.815, 8.59, 6.633], [0.737, 0.493, 15.163], [9.85, 0.458, 8.673], [9.576, 9.48, 11.094], [8.35, 0.319, 13.197], [2.328, 2.294, 12.433], [1.734, 7.183, 10.924], [3.967, 4.629, 5.366], [7.546, 1.38, 7.936], [0.984, 8.976, 9.238], [8.256, 9.676, 12.063], [3.644, 0.997, 6.848], [3.87, 9.921, 6.418], [9.304, 4.615, 6.409], [4.496, 3.461, 11.665], [1.226, 3.705, 5.657], [9.088, 5.73, 9.64], [9.283, 5.258, 11.946], [8.76, 9.914, 6.59], [3.258, 1.998, 5.601], [10.554, 10.144, 9.931], [7.733, 8.286, 12.848], [5.87, 2.325, 9.734], [3.312, 3.122, 15.658], [1.238, 0.401, 13.646], [2.073, 2.758, 8.525], [6.537, 9.751, 15.678], [3.484, 8.823, 22.464], [8.345, 2.441, 13.322], [8.758, 8.182, 20.67], [1.732, 7.708, 22.75], [10.367, 3.43, 19.063], [8.58, 4.548, 17.072], [6.751, 3.558, 19.052], [0.336, 10.064, 19.764], [8.791, 4.768, 20.86], [4.784, 5.11, 20.338], [1.262, 8.584, 17.831], [3.952, 0.13, 20.359], [3.62, 6.972, 19.805], [7.561, 10.25, 18.626], [10.483, 10.295, 23.852], [8.731, 3.893, 24.279], [5.23, 3.892, 24.286], [1.51, 7.061, 20.512], [8.734, 1.087, 24.228], [1.734, 9.147, 24.276], [5.864, 10.272, 20.228], [7.548, 2.671, 15.204], [2.738, 5.259, 18.819], [10.482, 8.823, 22.463], [8.731, 9.145, 24.278], [5.232, 6.336, 24.229], [3.484, 5.043, 23.855], [10.479, 1.046, 22.268], [3.484, 10.292, 23.855], [1.729, 6.337, 24.221], [5.628, 1.832, 17.201], [1.728, 1.088, 24.225], [10.658, 1.645, 20.039], [10.634, 5.013, 20.371], [1.639, 3.429, 20.775], [6.982, 10.293, 23.855], [3.485, 3.573, 22.464], [8.731, 2.457, 22.753], [0.342, 1.2, 18.025], [6.978, 3.574, 22.465], [3.484, 1.046, 22.273], [5.233, 9.144, 24.282], [3.528, 3.592, 19.978], [6.977, 6.297, 22.273], [2.974, 9.046, 19.722], [6.98, 8.824, 22.463], [2.208, 1.151, 19.929], [10.482, 6.295, 22.268], [8.731, 7.708, 22.752], [6.981, 5.042, 23.857], [10.472, 8.135, 19.473], [5.316, 7.745, 20.665], [9.951, 2.984, 17.13], [8.689, 1.865, 20.576], [7.074, 8.565, 19.666], [1.735, 3.895, 24.278], [3.484, 6.296, 22.271], [5.236, 1.087, 24.231], [5.254, 4.859, 16.656], [8.734, 6.334, 24.222], [6.824, 3.449, 16.83], [6.894, 5.103, 20.324], [10.483, 3.571, 22.463], [5.232, 7.706, 22.754], [1.734, 2.457, 22.751], [10.483, 5.043, 23.852], [3.873, 8.515, 15.85], [7.02, 1.505, 19.515], [3.124, 6.115, 16.097], [5.231, 2.456, 22.755], [6.981, 1.048, 22.271], [7.283, 6.554, 19.129], [4.662, 7.325, 18.118], [8.476, 10.41, 16.516], [3.702, 0.303, 18.126], [0.089, 5.948, 12.609], [5.714, 6.359, 12.393], [2.775, 4.474, 16.928], [0.994, 4.254, 16.646], [10.108, 6.17, 18.822], [3.896, 1.563, 16.555], [9.916, 6.767, 15.947], [8.749, 6.521, 17.288], [8.954, 8.345, 18.036], [5.089, 6.771, 16.368], [1.792, 10.324, 18.281], [2.023, 0.512, 16.295], [10.2, 1.706, 15.52], [4.977, 2.194, 20.517], [3.346, 2.924, 18.106], [7.009, 6.883, 16.645], [4.314, 0.747, 14.904], [1.418, 7.722, 15.406], [5.015, 9.509, 14.736], [8.539, 4.455, 13.096], [8.228, 1.989, 17.706], [10.481, 9.627, 15.557]]}, "notes_on_the_results": {"known_limit": "Where our DFT code holds a lanthanide's 4f shell in the core, it uses pslibrary's PAW files with an added f projector. That projector was set by agreement with VASP, so a repeat in VASP isn't wholly independent. "}, "run_times": ["melt and quench of 2 cells with the learned potential PET-MAD, 64 runs (170 atoms): 2,063 to 6,745 s each on 4 vCPUs (AMD EPYC, Intel Xeon).", "r²SCAN relaxation in our DFT code, 128 runs (170 atoms): 132 to 729 s each on 16 vCPUs (AMD EPYC, Intel Xeon).", "HSE06 single point in our DFT code, 4 runs (170 atoms): 686 to 1,830 s each on 16 vCPUs (AMD EPYC, Intel Xeon)."]}